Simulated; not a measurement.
{"formula": "PbSe", "space_group": "Fm-3m", "property": "the elastic constants, and the bulk, shear and Young's moduli", "method": {"name": "small strains, starting from the crystal as relaxed in PBE+D3", "program": "our DFT code", "run_in": "PBE+D3", "as_run": ["Our DFT code strained the relaxed crystal, in PBE+D3."], "in_general": "The cell is strained slightly along each independent direction, its atoms are relaxed, and the elastic constants are read from the stresses, in the ground state's own method and magnetic order. The moduli are Hill's means for a dense polycrystal at 0 K. They say how a perfect crystal gives at first, and nothing of when it yields or breaks. Our DFT code, VASP or ABINIT gives the forces and stresses, and our own scripts fit the constants to them. Outside our DFT code they also relax the atoms, and they correct VASP's stress for its cutoff."}, "notes": ["Our DFT code strained the relaxed crystal, in PBE+D3."], "caution": "Some of these results are doubtful; see the notes after them.", "structure": {"cell": {"a": 6.133}, "sites": [["Pb", "4a", 0, 0, 0], ["Se", "4b", 0.5, 0.5, 0.5]], "relaxed_in": "PBE+D3", "starting_structure": "a measured one from the Crystallography Open Database"}, "values": {"bulk_modulus_in_GPa": 52, "shear_modulus_in_GPa": 30, "Young's_modulus_in_GPa": 74}, "notes_on_the_results": {"notes": ["Elastic constants in GPa (atoms relaxed under strains of about 1%): C₁₁ = 136, C₁₂ = 9.8, C₄₄ = 16.9.", "A polycrystal, by Hill's mean: bulk modulus 51.7 GPa, shear modulus 29.6 GPa, Young's modulus 74.5 GPa, Poisson's ratio 0.26. The crystal is so anisotropic that the mean is only a rough guide, since Reuss's and Voigt's bounds put the shear modulus between 23.8 and 35.3 GPa."]}, "run_times": {"this_calculation": ["Our DFT code, PBE+D3 relaxation in a fixed cell for the elastic constants, 2 runs (2 atoms, 1,024 k-points, 1 step): 3 s each on 4 vCPUs (Intel Xeon)."]}}